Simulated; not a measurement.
{"formula": "Zr2VAg", "space_group": "P4/mmm", "property": "relaxed structure and formation energy", "method": {"name": "r²SCAN", "program": "dft", "known_error": "On magnetic metals in our tests, it missed measured formation enthalpies by 0.08 eV per atom and volumes by 2% on average. Its competing phases and elements may have used any of our builds. Put on one zero, their energies agreed within 0.13 meV per atom in nine of ten, but about one magnetic run in fifty ended in another state."}, "notes": ["A learned potential took the relaxation's first steps, and DFT finished it. No distortion of lower symmetry was looked for, except any that an order of spins or orbitals brings, so the crystal may be unstable against one.", "The hull is built from a list of measured and predicted phases of these elements, in the same method. Most of those were relaxed by a learned potential and then loosely by DFT, which in a few left the potential's cell as it was.", "In our tests the cohesive energies of 22 transition metals missed by 0.4 eV per atom on average, and a compound carries its elements' errors in proportion.", "The states at the Fermi level are averaged over about 0.1 eV.", "The formation energy is relative to ω-Zr (lower in r²SCAN than its usual form), bcc V and fcc Ag.", "Our list of phases has no other structure of this formula, so none was compared.", "r²SCAN can give a metal moments that are too large, or that the real one lacks, and can choose the wrong order."], "structure": {"cell": {"a": 3.319, "c": 7.115}, "sites": [["Zr", "2g", 0, 0, 0.2338], ["V", "1c", 0.5, 0.5, 0], ["Ag", "1d", 0.5, 0.5, 0.5]], "relaxed_in": "r²SCAN", "before_relaxation": {"source": "a calculated one from the Alexandria database", "space_group": "P4/mmm", "cell": {"a": 3.25, "c": 7.368}, "sites": [["Zr", "2g", 0, 0, 0.224], ["V", "1c", 0.5, 0.5, 0], ["Ag", "1d", 0.5, 0.5, 0.5]]}}, "values": {"formation_energy_eV_per_atom": -0.022, "energy_above_hull_meV_per_atom": 51, "cohesive_energy_eV_per_atom": 4.75, "band_gap_eV": 0.0, "states_at_fermi_level_per_eV_per_atom": 0.78, "unenhanced_sommerfeld_coefficient_mJ_per_K2_per_mol_of_atoms": 1.85, "density_g_per_cm3": 7.23, "volume_Å3_per_atom": 19.6, "magnetic_order": "antiferromagnetic", "kind_of_order_is_decided_in_this_method": true, "net_moment_μB_per_formula_unit": 0.0, "dimensions_of_bonding": 3, "is_polar": false, "nearest_neighbours_Å": {"Zr–V": 2.88, "Zr–Ag": 3.02}, "neighbours": {"Zr": "4 V at 2.88 Å, 4 Ag at 3.02 Å and 6 Zr (4 at 3.32, 1 at 3.33 and 1 at 3.79 Å)", "V": "8 Zr at 2.88 Å and 4 V at 3.32 Å", "Ag": "8 Zr at 3.02 Å and 4 Ag at 3.32 Å"}, "shortest_distances_of_other_pairs_Å": {"V–Ag": 3.56}, "lowest_mixture_of_other_formulas": [{"formula": "Zr2Ag", "space_group": "I4/mmm", "share_of_atoms": 0.75, "formation_energy_eV_per_atom": -0.097, "structure_is_from": "the Materials Project"}, {"formula": "V", "share_of_atoms": 0.25}], "energy_above_that_mixture_meV_per_atom": 51}, "run_times": {"relaxation_and_ground_state": ["The learned potential PET-OMat, first guess at the structure, which DFT may not use (4 atoms): 7 s on 4 vCPUs (Intel Xeon).", "r²SCAN single point, 8 runs: from 7 s (4 atoms, 576 k-points, light settings) to 38 s (8 atoms, 288 k-points, spin-polarised, light settings) on 4 vCPUs (Intel Xeon), summing to 2.5 min.", "r²SCAN single point (8 atoms, 1,350 k-points, spin-polarised): 37 s on 16 vCPUs (Intel Xeon).", "r²SCAN relaxation, 2 runs (4 atoms, 486 k-points, spin-polarised): 17 s (2 steps) and 33 s (6 steps) on 4 vCPUs (Intel Xeon).", "r²SCAN relaxation, 5 runs (spin-polarised): from 9 s (8 atoms, 256 k-points, 6 steps) to 32 s (8 atoms, 270 k-points, 7 steps) on 16 vCPUs, summing to 94 s.", "r²SCAN single point with band energies (8 atoms, 1,350 k-points, bands at 162 k-points, spin-polarised): 15 s on 16 vCPUs (AMD EPYC).", "Together these used 53 vCPU-minutes."]}}